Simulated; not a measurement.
{"formula": "KHgScBr6", "space_group": "P-31c", "property": "electric field gradients and quadrupole couplings", "method": {"name": "r²SCAN+rVV10", "program": "dft", "known_error": "These runs use's own PAW data, which differ from the ground state's."}, "notes": ["The gradients are for atoms at rest. Vzz is the tensor's principal value of largest size. A coupling is the size of eQVzz/h, for the isotope's tabulated quadrupole moment Q (Stone, IAEA, INDC(NDS)-0833, 2021).", "Spin–orbit coupling is left out, which can move the gradients at and beside Hg. In our tests it moved some heavy elements' by next to nothing, and Bi's in Bi₂Se₃ by over half.", "We haven't compared a gradient at Hg with measurement, so the known error doesn't cover it.", "The remaining notes are on the crystal's structure and ground state.", "The gap of a halide in r²SCAN+rVV10 is typically 25 to 35% too narrow, by our tests."], "structure": {"cell": {"a": 7.079, "c": 13.723}, "sites": [["K", "2b", 0, 0, 0], ["Hg", "2c", "1/3", "2/3", 0.25], ["Sc", "2d", "2/3", "1/3", 0.25], ["Br", "12i", 0.0168, 0.3796, 0.6356]], "relaxed_in": "r²SCAN+rVV10", "starting_structure": "a calculated one from the Alexandria database"}, "values": {"sites": {"K": {"Vzz_1e21_V_per_m2": -0.28, "asymmetry": 0.0, "isotope": "39K", "quadrupole_coupling_size_MHz": 0.402, "highest_NQR_line_MHz": 0.201}, "Hg": {"Vzz_1e21_V_per_m2": 0.95, "asymmetry": 0.0, "Vzz_axis": "along c", "isotope": "201Hg", "quadrupole_coupling_size_MHz": 8.92, "highest_NQR_line_MHz": 4.46}, "Sc": {"Vzz_1e21_V_per_m2": -0.33, "asymmetry": 0.0, "isotope": "45Sc", "quadrupole_coupling_size_MHz": 1.76, "highest_NQR_line_MHz": 0.378}, "Br": {"Vzz_1e21_V_per_m2": -15.6, "asymmetry": 0.59, "isotope": "79Br", "quadrupole_coupling_size_MHz": 116, "highest_NQR_line_MHz": 61.4}}}, "ground_state": {"method": "r²SCAN+rVV10", "program": "dft", "energy_above_hull_meV_per_atom": 37, "magnetic_order": "none"}, "run_times": {"this_property": ["r²SCAN+rVV10 single point with electric field gradients (18 atoms, 75 k-points): 18 s on 4 vCPUs (Intel Xeon)."]}}